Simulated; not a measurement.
{"formula": "C11H13F3O7", "space_group": "P2_1", "property": "Bader charges", "method": {"name": "r²SCAN+rVV10, with Bader's analysis of the density", "program": "our DFT code", "known_error": "In our tests on over 100 crystals, our DFT code's and VASP's mean charges of an element differed by 0.01 e in the median, and by about 0.3 e at most, in perchlorates, where our DFT code's match a calculation with all the electrons."}, "notes": ["Sites are numbered by element in the order of the structure's list, and are given only where an element's atoms differ by 0.05 e or more.", "A Bader charge is not an oxidation state: in a salt it's usually smaller, and in an alloy it also counts how the atoms share the space.", "Our own script averages the atoms' charges, and gives any maximum of the density on a bond between two like atoms of a non-metal or metalloid to those atoms.", "The remaining notes are on the crystal's structure and ground state.", "In a crystal of molecules, the gap in r²SCAN+rVV10 was typically 35 to 45% narrower than by G₀W₀ in our tests."], "values": {"mean_charges_e": {"C": 0.83, "H": 0.09, "O": -1.18, "F": -0.67}, "charges_of_unlike_sites_e": {"C1": 1.1, "C2": 1.78, "C3": 0.48, "C4": 0.5, "C5": 1.61, "C6": 1.61, "C7": 0.48, "C8": -0.02, "C9": -0.03, "C10": -0.04, "C11": 1.62, "H1": 0.15, "H2": 0.11, "H3": 0.16, "H4": 0.08, "H5": 0.06, "H6": 0.06, "H7": 0.07, "H8": 0.12, "H9": 0.05, "H10": 0.08, "H11": 0.1, "H12": 0.05, "H13": 0.11, "O1": -1.24, "O2": -1.13, "O3": -1.24, "O4": -1.14, "O5": -1.14, "O6": -1.13, "O7": -1.25}, "mean_basin_volumes_Å3": {"C": 6.5, "H": 6.1, "O": 15.8, "F": 15.4}}, "structure": {"cell": {"a": 5.483, "b": 13.574, "c": 8.95, "beta": 103.07}, "sites": [["C", "2a", -0.0011, 0, 0.4456], ["C", "2a", -0.0105, 0.1728, 0.4332], ["C", "2a", 0.0274, 0.9903, 0.2815], ["C", "2a", 0.0251, 0.1762, 0.2694], ["C", "2a", 0.0935, 0.8285, 0.1954], ["C", "2a", 0.089, 0.339, 0.1856], ["C", "2a", 0.1474, 0.0818, 0.2319], ["C", "2a", 0.2526, 0.0864, 0.8403], ["C", "2a", 0.2926, 0.7542, 0.1933], ["C", "2a", 0.2903, 0.4122, 0.1827], ["C", "2a", 0.323, 0.0791, 0.0103], ["H", "2a", 0.1584, 0.6865, 0.8072], ["H", "2a", 0.2072, 0.1634, 0.8122], ["H", "2a", 0.1566, 0.4771, 0.7928], ["H", "2a", 0.1782, 0.9953, 0.5295], ["H", "2a", 0.2196, 0.6961, 0.1117], ["H", "2a", 0.0887, 0.0417, 0.7929], ["H", "2a", 0.221, 0.4689, 0.0978], ["H", "2a", 0.3475, 0.0831, 0.2855], ["H", "2a", 0.3434, 0.4453, 0.2969], ["H", "2a", 0.3542, 0.7233, 0.3084], ["H", "2a", 0.4544, 0.7893, 0.1641], ["H", "2a", 0.4099, 0.0651, 0.7925], ["H", "2a", 0.4552, 0.3766, 0.1588], ["O", "2a", 0.1333, 0.8506, 0.8624], ["O", "2a", 0.128, 0.5887, 0.5346], ["O", "2a", 0.127, 0.3202, 0.8626], ["O", "2a", 0.1153, 0.0781, 0.0687], ["O", "2a", 0.1927, 0.91, 0.2745], ["O", "2a", 0.1904, 0.2546, 0.2548], ["O", "2a", 0.4665, 0.5779, 0.9112], ["F", "2a", 0.1515, 0.7485, 0.5389], ["F", "2a", 0.1521, 0.427, 0.5229], ["F", "2a", 0.2176, 0.1817, 0.5336]], "relaxed_in": "r²SCAN+rVV10", "starting_structure": "a measured one from the Crystallography Open Database"}, "ground_state": {"method": "r²SCAN+rVV10", "program": "our DFT code", "energy_above_hull_meV_per_atom": 235, "magnetic_order": "none"}, "notes_on_the_results": {"notes": ["The basins leave out 5% of the cell, where the density is under 0.001 electrons per bohr³.", "The remaining notes are on the crystal's structure and ground state.", "Its volume ends 7% smaller than in the measured structure from which it began. The calculation leaves out thermal and zero-point expansion."]}, "run_times": {"this_property": ["Our DFT code, r²SCAN+rVV10 single point with Bader charges (68 atoms, 72 k-points): 78 s on 16 vCPUs (Intel Xeon)."]}}